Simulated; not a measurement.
{"formula": "Cs3CrF6", "space_group": "C2/m", "property": "electric field gradients and quadrupole couplings", "method": {"name": "r²SCAN+U (U = 1 eV on Cr)", "program": "dft", "known_error": "In our tests on 74 crystals, none a known magnet or with a U, 83 quadrupole couplings lay typically 10% from the measured ones, but small ones can be far off, and in four salts with nearly degenerate d orbitals Fe's Mössbauer splittings were mostly 1.6 to 3 times too large."}, "notes": ["The gradients are for atoms at rest. Vzz is the tensor's principal value of largest size. A coupling is the size of eQVzz/h, for the isotope's tabulated quadrupole moment Q (Stone, IAEA, INDC(NDS)-0833, 2021). A site's number counts its element's sites in the structure's order.", "The gradients are those of the magnetic state, whose order, uneven filling of the orbitals or slight distortion can give a site a gradient or an asymmetry that the structure's symmetry forbids. Where it makes a site's atoms differ, the largest is given. An NQR line leaves out the hyperfine field of that order, which would split it.", "The remaining notes are on the crystal's structure and ground state.", "In our tests on five chlorides and bromides, the gap in r²SCAN with a U was up to 1.5 eV too narrow. We have tested no fluoride, whose gap may be several eV too narrow.", "r²SCAN+U can choose the wrong magnetic order, or give one to a crystal that really has none."], "caution": "Some of these results are doubtful; see the notes after them.", "values": {"sites": {"Cs1": {"Vzz_1e21_V_per_m2": -4.05, "asymmetry": 0.46, "isotope": "133Cs", "quadrupole_coupling_size_MHz": 0.336, "highest_NQR_line_MHz": 0.07}, "Cs2": {"Vzz_1e21_V_per_m2": 2.0, "asymmetry": 0.29, "isotope": "133Cs", "quadrupole_coupling_size_MHz": 0.166, "highest_NQR_line_MHz": 0.035}, "Cr": {"Vzz_1e21_V_per_m2": -0.056, "asymmetry": 1.0, "isotope": "53Cr", "quadrupole_coupling_size_MHz": 0.203, "highest_NQR_line_MHz": 0.117}, "F1": {"Vzz_1e21_V_per_m2": 7.16, "asymmetry": 0.08}, "F2": {"Vzz_1e21_V_per_m2": 7.03, "asymmetry": 0.04}}}, "structure": {"cell": {"a": 11.384, "b": 6.527, "c": 6.792, "beta": 124.42}, "sites": [["Cs", "2a", 0, 0, 0], ["Cs", "4i", 0.2438, 0, 0.7393], ["Cr", "2d", 0, 0.5, 0.5], ["F", "4i", 0.302, 0, 0.2398], ["F", "8j", 0.0368, 0.2919, 0.3411]], "relaxed_in": "r²SCAN+U (U = 1 eV on Cr)", "starting_structure": "a calculated one from the Open Quantum Materials Database"}, "ground_state": {"method": "r²SCAN+U", "program": "dft", "energy_above_hull_meV_per_atom": 0, "magnetic_order": "ferromagnetic", "kind_of_order_is_decided_in_this_method": false}, "notes_on_the_results": {"notes": ["By Löwdin's projections, Cr's d orbitals hold 4.07 electrons, and dxy + dx²−y² − (dxz + dyz)/2 − dz² is 0.00, with z along the axis of Vzz. These counts move charge from anions to cations, so they compare only between sites with like neighbours, and to about 0.03 electron. A positive imbalance makes Vzz more positive, but uneven p orbitals, which aren't counted, often outweigh it.", "Where the asymmetry is near 1, Vzz's sign and axis say little.", "The remaining notes are on the crystal's structure and ground state.", "The crystal's relaxation began in space group P-1 with 10 atoms in the primitive cell, and ended within 0.03 Å of the higher symmetry of space group C2/m.", "The magnetic order is undecided, since the lowest states are too close to rank with confidence.", "The gap depends on the order: in r²SCAN+U and on the same k-points, another state, with opposed spins and no net moment, has a gap that is 0.10 eV wider."]}, "run_times": {"this_property": ["r²SCAN+U single point with electric field gradients (10 atoms, 6×6×6 k-mesh, spin-polarised): 26 s on 16 vCPUs (AMD EPYC).", "r²SCAN+U single point (10 atoms, 6×6×6 k-mesh, spin-polarised): 44 s on 16 vCPUs (AMD EPYC).", "Together these used 19 vCPU-minutes."]}}